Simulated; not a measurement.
{"formula": "Cs6H5I", "space_group": "C2/m", "property": "effective masses", "method": {"name": "r²SCAN+rVV10 without spin–orbit coupling or phonons, as the bare bands' conductivity masses, averaged over each edge's carriers at 300 K", "program": "The DFT code and BoltzTraP2 26.3.1", "known_error": "In our tests against HSE06 with spin–orbit coupling, r²SCAN's mean masses were 8% off for the electrons of 12 semiconductors and 13% off for the holes of nine, which were mostly too light."}, "notes": ["A carrier's mass is the harmonic mean over directions.", "The distance to the next band is the least at one k-point, among the states within 0.1 eV of the edge.", "Coordinates of k are in the reciprocal axes of the conventional cell.", "The remaining notes are on the crystal's structure and ground state.", "The gap in r²SCAN+rVV10 is typically 20 to 30% too narrow, by our tests."], "structure": {"cell": {"a": 8.15, "b": 13.991, "c": 8.073, "beta": 110.01}, "sites": [["Cs", "4i", 0.2296, 0, 0.7837], ["Cs", "8j", 0.2168, 0.1878, 0.2405], ["H", "2a", 0, 0, 0], ["H", "4g", 0, 0.341, 0], ["H", "4h", 0, 0.1704, 0.5], ["I", "2d", 0, 0.5, 0.5]], "relaxed_in": "r²SCAN+rVV10", "starting_structure": "a calculated one from the Alexandria database"}, "values": {"electron_mass_mₑ": 1.4, "electron_masses_by_direction_mₑ": {"at 8° from [10−1]": 1.1, "at 7° from [101]": 1.5, "along b": 1.6}, "electron_density_of_states_mass_mₑ": 2.2, "effective_density_of_conduction_states_at_300_K_per_cm3": 8.1e+19, "conduction_bottom_at": "zone-boundary point k = (0, 1, 0)", "distance_to_the_next_conduction_band_eV": 0.12, "hole_mass_mₑ": 2.5, "hole_masses_by_direction_mₑ": {"along [101]": 1.6, "along [10−1]": 3.0, "along b": 4.0}, "hole_density_of_states_mass_mₑ": 4.0, "effective_density_of_valence_states_at_300_K_per_cm3": 2e+20, "valence_top_at": "Γ", "distance_to_the_next_valence_band_eV": 0.03}, "ground_state": {"method": "r²SCAN+rVV10", "program": "dft", "energy_above_hull_meV_per_atom": 49, "magnetic_order": "none"}, "run_times": {"this_property": ["r²SCAN+rVV10 single point with band energies, 5 runs (12 atoms, 3×3×3 k-mesh): from 7 s (bands at 39 k-points) to 61 s (bands at 320 k-points) on 16 vCPUs (Intel Xeon), summing to 2.3 min.", "r²SCAN+rVV10 single point with band energies (12 atoms, 3×3×3 k-mesh, bands at 9 k-points): 14 s on 4 vCPUs (Intel Xeon).", "BoltzTraP2, band interpolation and Boltzmann transport (12 atoms, 8 bands, 552 irreducible k-points): 19 s on 4 vCPUs (AMD EPYC).", "Together these used 39 vCPU-minutes."]}}